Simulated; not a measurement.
{"formula": "Ga3AlN4", "space_group": "P-43m", "property": "surface energy and band edges", "of": {"face": "(2 1 1)", "terminations": ["half a plane of Ga2N2, with GaAlN2 at 0.89 Å beneath it as cut", "half a plane of Ga2N2, with GaAlN2 at 0.93 Å beneath it as cut"]}, "method": {"name": "r²SCAN on a slab", "program": "dft"}, "notes": ["The cut leaves half of one plane on each side, and a face that ends in a whole plane can have very different values.", "The cut breaks 12.3 Ga–N (1.95 Å) and 4.1 Al–N (1.89 Å) bonds per nm², for the two new faces together.", "The slab's two sides differ, so its energy and stress are their means, and any pair of numbers is in the order of the terminations.", "The slab is bare and stoichiometric. A learned potential (PET-OMat) chose its cut.", "The remaining notes are on the crystal's structure and ground state.", "The gap in r²SCAN is typically 20 to 30% too narrow, by our tests."], "caution": "Some of these results are doubtful; see the notes after them.", "structure": {"cell": {"a": 4.466}, "sites": [["Ga", "3c", 0, 0.5, 0.5], ["Al", "1a", 0, 0, 0], ["N", "4e", 0.2447, 0.2447, 0.2447]], "relaxed_in": "r²SCAN", "starting_structure": "a calculated one from the Open Quantum Materials Database", "slab": {"atoms": 72, "thickness_A": 16.4, "surface_cell": {"a": 6.32, "b": 7.73, "gamma": 90.0}}}, "values": {"mean_surface_energy_J_per_m2": null, "ionisation_energy_eV": null, "electron_affinity_eV": null}, "ground_state": {"method": "r²SCAN", "program": "dft", "energy_above_hull_meV_per_atom": 12, "magnetic_order": "none"}, "notes_on_the_results": {"notes": ["As cut, the slab has an electric field inside, from a polar cut or from charge that passes between its sides, and it wasn't relaxed. Another termination of this face needn't have one. Such a field tilts a slab's levels, and makes its energy depend on its thickness. So its figures are unreliable, and none is given as a value.", "The remaining notes are on the crystal's structure and ground state.", "Another structure of this formula, one from the Materials Project in space group Pm, lies 8 meV per atom below the crystal."], "on_the_method": {"known_error": "None applies, since it gives no value."}}, "run_times": {"this_property": ["The learned potential PET-OMat, first guess at the structure, which DFT may not use (8 atoms): 11 s on 4 vCPUs (AMD EPYC).", "The learned potential PET-OMat, screening and relaxations of candidate slabs, 5 runs (at most 128 atoms): from 46 s (1 face) to 3.0 min (9 faces) on 16 vCPUs, summing to 8.5 min.", "r²SCAN single point, 17 runs: from 24 s (48 atoms, 20 k-points, cell with vacuum) to 6.0 min (120 atoms, 36 k-points, cell with vacuum) on 16 vCPUs (AMD EPYC), summing to 33 min.", "r²SCAN single point, 10 runs: from 6 s (8 atoms, 160 k-points) to 62 s (8 atoms, 2,106 k-points) on 4 vCPUs (AMD EPYC), summing to 4.4 min.", "r²SCAN relaxation in a fixed cell, 2 runs (12 k-points, cell with vacuum, 4 steps): 14 s (32 atoms) and 23 s (48 atoms) on 16 vCPUs (AMD EPYC).", "r²SCAN single point with band energies (48 atoms, 20 k-points, bands at 26 k-points, cell with vacuum): 48 s on 16 vCPUs (AMD EPYC).", "r²SCAN single point with band energies (8 atoms, 5×5×5 k-mesh, bands at 1 k-point): 6 s on 4 vCPUs (AMD EPYC).", "HSE06 single point (8 atoms, 5×5×5 k-mesh): 8 s on 16 vCPUs (AMD EPYC).", "HSE06 single point (32 atoms, 6 k-points, cell with vacuum): 2.6 min on 16 vCPUs (AMD EPYC).", "Together these used 13 vCPU-hours.", "These runs were for 8 cuts of its faces together."]}}